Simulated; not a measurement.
{"formula": "MnGa2Se4", "space_group": "I-4", "property": "effective masses", "method": {"name": "r²SCAN without spin–orbit coupling or phonons, as the bare bands' conductivity masses, averaged over each edge's carriers at 300 K", "program": "The DFT code and BoltzTraP2 26.3.1", "known_error": "We have no test on magnets, whose masses depend strongly on the functional."}, "notes": ["A carrier's mass is the harmonic mean over directions.", "The distance to the next band is the least at one k-point, among the states within 0.1 eV of the edge.", "The masses are averaged over magnetic domains.", "The moments are held in their order, which a real crystal may have lost at 300 K. Another order, even of nearly the same energy, can halve or double a heavy mass.", "The remaining notes are on the crystal's structure and ground state.", "r²SCAN can choose the wrong magnetic order, or give one to a crystal that really has none."], "caution": "The crystal's structure or ground state is in some doubt; see the notes after the results.", "structure": {"cell": {"a": 5.701, "c": 10.848}, "sites": [["Mn", "2a", 0, 0, 0], ["Ga", "2b", 0, 0, 0.5], ["Ga", "2c", 0, 0.5, 0.25], ["Se", "8g", 0.2346, 0.2466, 0.6335]], "relaxed_in": "r²SCAN", "starting_structure": "a measured one from the Crystallography Open Database"}, "values": {"electron_mass_mₑ": 0.42, "electron_masses_by_direction_mₑ": {"in the ab plane": 0.4, "along c": 0.48}, "electron_density_of_states_mass_mₑ": 0.37, "effective_density_of_conduction_states_at_300_K_per_cm3": 5.8e+18, "distance_to_the_next_conduction_band_of_its_spin_eV": 0.4, "hole_mass_mₑ": 1.7, "hole_masses_by_direction_mₑ": {"in the ab plane": 1.9, "along c": 1.5}, "hole_density_of_states_mass_mₑ": 2.6, "effective_density_of_valence_states_at_300_K_per_cm3": 1e+20, "distance_to_the_next_valence_band_of_its_spin_eV": 0.05}, "ground_state": {"method": "r²SCAN", "program": "dft", "energy_above_hull_meV_per_atom": 0, "magnetic_order": "antiferromagnetic"}, "notes_on_the_results": {"notes": ["The magnetic cell is twice as large as the crystal's primitive cell. That folds the bands, so the next band can be the same one, brought from another wavevector.", "The remaining notes are on the crystal's structure and ground state.", "Without a U, the gap in r²SCAN of a compound with moments on an open d shell can be several times too narrow."]}, "run_times": {"this_property": ["r²SCAN single point with band energies, 5 runs (14 atoms, 128 k-points, spin-polarised): from 2.3 min (bands at 264 k-points) to 2.9 min (bands at 85 k-points) on 16 vCPUs, summing to 13 min.", "BoltzTraP2, band interpolation and Boltzmann transport (14 atoms, 12 bands, 618 irreducible k-points): 8 s on 4 vCPUs (Intel Xeon).", "Together these used 3.6 vCPU-hours."]}}